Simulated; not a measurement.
{"material": "amorphous Si₁O₁.₂₂N₀.₅₂ on InGaAs₂", "family": "amorphous insulators on silicon, germanium and other cubic channels", "design": {"channel": "InGaAs2", "host": "Si", "guest": null, "share": 0.2, "nitrogen": 0.3}, "what": "one periodic stack of amorphous Si₁O₁.₂₂N₀.₅₂ and InGaAs₂(001), with two interfaces", "formula": "Ga24In24As40N36O82Si62", "method": "A stack is periodic, with two abrupt interfaces on InGaAs₂(001), and has no native oxide, interlayer, hydrogen or fixed charge. Both of the channel's faces end in Ga and In. The insulator has just enough extra anions to take the electrons of the faces' cut bonds. The channel is an unstrained, ordered cell of eight atoms, and not a random alloy. The insulator was melted and quenched between the faces by the learned potential PET-MAD, with every mass set to 25 u, under restraints that keep the channel whole, its back bonds free of anions, the anions apart and the film unpolarised. Then r²SCAN relaxed it for up to about eight steps at one k-point, with the channel's inner planes held, and lined up the two sides by the potentials at their atoms. The insulator's edges are medians over 6 cells of the glass alone, which PET-MAD quenched and r²SCAN relaxed. They are from PBE0 with 1/ε∞ of exact exchange, in one snapshot of PET-MAD's zero-point and 300 K vibrations. The channel's edges are HSE06's at r²SCAN's lattice, with the valence edge raised as spin–orbit coupling raises r²SCAN's. The code is our DFT code, but for the channel's lattice and spin–orbit shift and the glass's ε∞, which are VASP's.", "check_against_measurements": {"summary": "This method failed its check, against internal photoemission from one group on 12 channels and photoemission from seven groups on silicon. Between channels, a change in the insulator's conduction edge over the channel's valence edge was 0.68 eV off (root mean square), where 0.5 was allowed and predicting no change gives 0.70. A change of insulator was 0.69 eV off for electrons, against 0.64, and 0.87 for holes, against 0.92. Without silica, both were about twice as far off as predicting no change. Against internal photoemission, the conduction edges of insulators other than silica lay 0.5 eV too low on silicon, on average, and 0.5 eV too high on germanium. Barriers for holes were 0.7 eV too high on average, and Al₂O₃'s and HfO₂'s on silicon 0.9 to 2.3 eV too high. Nine of the alloy channels weren't compared, SiGe among them. The channel's gap, which the barrier for electrons subtracts, is unchecked, as are the density, the permittivity and the bonds.", "properties": {}}, "caveats": ["The potential feels no long-range field, and it sets where the ions near the interface end up, and so the interface's dipole. Melting eight pairs again in r²SCAN moved their mean barriers by up to 0.7 eV, and the standard errors leave that out.", "A stack has a gap if r²SCAN gives it over 0.3 eV at its one k-point. The others are averaged in, and the mean is unsound if they are the majority.", "By our own rule, a cell is partly crystallised if its cations' strongest Bragg peak is over half a perfect crystal's. Glassy ones have 0.15 to 0.4 of it, and some lie between.", "The hybrid's gaps of these glasses can miss those of real films by about 2 eV either way. Silica's is 9.9 eV against a measured 8.9 (Afanas'ev and Stesmans, 2000)."], "this_stack": {"electron_barrier_ev": 3.534, "hole_barrier_ev": 2.522, "r2scan_gap_at_one_k_point_ev": 0.503}, "mean_of_all_stacks": {"electron_barrier_ev": 3.582, "hole_barrier_ev": 2.473, "percent_with_a_gap": 60.0}, "partly_crystallised": false, "strongest_bragg_peak_of_the_cations": 0.131, "mean_atom_of_the_channel_faces": {"bonds_to_insulator_anions": 1.938, "bonds_to_insulator_cations": 0.188, "bonds_along_the_face": 0.125, "share_with_under_four_bonds": 0.25}, "largest_force_left_ev_angstrom": 0.127, "quench_ps": 13.8, "structure_from_learned_potential": {"lattice_angstrom": [[11.782, 0.0, 0.0], [0.0, 11.782, 0.0], [0.0, 0.0, 34.351]], "sites_fractional": [["Ga", 0.9592, 0.9771, 0.416], ["In", 0.2636, 0.2841, 0.413], ["Ga", 0.8873, 0.5686, 0.4568], ["In", 0.2942, 0.797, 0.426], ["Ga", 0.4972, 0.0033, 0.4233], ["In", 0.775, 0.3068, 0.4197], ["Ga", 0.4685, 0.4803, 0.4309], ["In", 0.7578, 0.7785, 0.4278], ["As", 0.0914, 0.3895, 0.3887], ["As", 0.3856, 0.1284, 0.3815], ["As", 0.1161, 0.8728, 0.3867], ["As", 0.38, 0.6258, 0.3873], ["As", 0.6039, 0.3876, 0.3838], ["As", 0.8839, 0.1423, 0.3829], ["As", 0.6085, 0.874, 0.3835], ["As", 0.8789, 0.6327, 0.3866], ["Ga", 0.0111, 0.2574, 0.3416], ["In", 0.2479, 0.0004, 0.3418], ["Ga", 0.9993, 0.7446, 0.3435], ["In", 0.2404, 0.4965, 0.3441], ["Ga", 0.5025, 0.2515, 0.3409], ["In", 0.7483, 0.0018, 0.343], ["Ga", 0.4992, 0.7459, 0.3423], ["In", 0.7526, 0.508, 0.3427], ["As", 0.1151, 0.125, 0.3001], ["As", 0.385, 0.375, 0.3001], ["As", 0.1151, 0.625, 0.3001], ["As", 0.385, 0.875, 0.3001], ["As", 0.6151, 0.125, 0.3001], ["As", 0.885, 0.375, 0.3001], ["As", 0.6151, 0.625, 0.3001], ["As", 0.885, 0.875, 0.3001], ["Ga", 0.0, 0.0, 0.2572], ["In", 0.25, 0.25, 0.2572], ["Ga", 0.0, 0.5, 0.2572], ["In", 0.25, 0.75, 0.2572], ["Ga", 0.5, 0.0, 0.2572], ["In", 0.75, 0.25, 0.2572], ["Ga", 0.5, 0.5, 0.2572], ["In", 0.75, 0.75, 0.2572], ["As", 0.1151, 0.375, 0.2144], ["As", 0.385, 0.125, 0.2144], ["As", 0.1151, 0.875, 0.2144], ["As", 0.385, 0.625, 0.2144], ["As", 0.6151, 0.375, 0.2144], ["As", 0.885, 0.125, 0.2144], ["As", 0.6151, 0.875, 0.2144], ["As", 0.885, 0.625, 0.2144], ["Ga", 0.0, 0.25, 0.1715], ["In", 0.25, 0.0, 0.1715], ["Ga", 0.0, 0.75, 0.1715], ["In", 0.25, 0.5, 0.1715], ["Ga", 0.5, 0.25, 0.1715], ["In", 0.75, 0.0, 0.1715], ["Ga", 0.5, 0.75, 0.1715], ["In", 0.75, 0.5, 0.1715], ["As", 0.1151, 0.125, 0.1286], ["As", 0.385, 0.375, 0.1286], ["As", 0.1151, 0.625, 0.1286], ["As", 0.385, 0.875, 0.1286], ["As", 0.6151, 0.125, 0.1286], ["As", 0.885, 0.375, 0.1286], ["As", 0.6151, 0.625, 0.1286], ["As", 0.885, 0.875, 0.1286], ["Ga", 0.9941, 0.0081, 0.0899], ["In", 0.2582, 0.2423, 0.0889], ["Ga", 0.0036, 0.4999, 0.0859], ["In", 0.2686, 0.7259, 0.0856], ["Ga", 0.5119, 0.998, 0.0877], ["In", 0.7559, 0.2533, 0.0807], ["Ga", 0.5063, 0.4916, 0.0808], ["In", 0.7455, 0.7569, 0.0853], ["As", 0.1382, 0.3735, 0.0465], ["As", 0.4077, 0.1354, 0.048], ["As", 0.1304, 0.883, 0.0593], ["As", 0.3994, 0.6125, 0.0342], ["As", 0.6295, 0.3842, 0.0293], ["As", 0.9109, 0.1301, 0.0416], ["As", 0.6262, 0.8898, 0.0405], ["As", 0.8909, 0.6296, 0.0402], ["Ga", 0.0655, 0.2372, 0.0003], ["In", 0.292, 0.9733, 0.0209], ["Ga", 0.0045, 0.8041, 0.0138], ["In", 0.2791, 0.4524, 0.9918], ["Ga", 0.5086, 0.2368, 0.994], ["In", 0.7614, 0.0264, 0.997], ["Ga", 0.5068, 0.7689, 0.996], ["In", 0.7285, 0.5626, 0.9793], ["O", 0.6683, 0.0871, 0.5265], ["N", 0.2724, 0.186, 0.8267], ["Si", 0.5473, 0.0781, 0.7936], ["O", 0.8674, 0.9873, 0.8635], ["Si", 0.3325, 0.8295, 0.6086], ["Si", 0.0001, 0.426, 0.9415], ["Si", 0.068, 0.8484, 0.6854], ["N", 0.3876, 0.9266, 0.4531], ["Si", 0.7387, 0.4853, 0.8234], ["O", 0.0116, 0.6561, 0.4702], ["O", 0.4798, 0.9869, 0.5261], ["Si", 0.953, 0.6135, 0.5755], ["O", 0.9924, 0.5089, 0.6662], ["Si", 0.5975, 0.9919, 0.5497], ["O", 0.2705, 0.8278, 0.9103], ["N", 0.6741, 0.2979, 0.8872], ["Si", 0.9054, 0.1173, 0.8516], ["Si", 0.1688, 0.8622, 0.8792], ["Si", 0.1725, 0.12, 0.8582], ["Si", 0.0404, 0.9474, 0.9452], ["O", 0.429, 0.3837, 0.5292], ["O", 0.119, 0.9443, 0.7924], ["O", 0.5032, 0.2155, 0.4932], ["O", 0.7029, 0.372, 0.7906], ["Si", 0.3343, 0.708, 0.761], ["Si", 0.6496, 0.5888, 0.4939], ["Si", 0.3016, 0.2823, 0.8628], ["N", 0.3236, 0.2568, 0.6414], ["O", 0.4076, 0.783, 0.5127], ["O", 0.5197, 0.4951, 0.9193], ["N", 0.9031, 0.2165, 0.8881], ["Si", 0.3397, 0.532, 0.6896], ["Si", 0.993, 0.5955, 0.9798], ["Si", 0.895, 0.8617, 0.8824], ["N", 0.0332, 0.8684, 0.9026], ["N", 0.4981, 0.227, 0.7015], ["Si", 0.8646, 0.3087, 0.4958], ["Si", 0.9187, 0.179, 0.935], ["O", 0.8255, 0.9363, 0.7064], ["N", 0.4367, 0.3096, 0.8778], ["Si", 0.8006, 0.3075, 0.5868], ["Si", 0.9074, 0.713, 0.8063], ["O", 0.4137, 0.6111, 0.8675], ["N", 0.281, 0.228, 0.7401], ["N", 0.479, 0.7972, 0.6122], ["N", 0.6675, 0.0793, 0.6736], ["N", 0.0915, 0.9358, 0.6518], ["O", 0.0656, 0.713, 0.6779], ["O", 0.6018, 0.7044, 0.894], ["O", 0.1179, 0.3452, 0.6346], ["O", 0.6904, 0.6352, 0.6129], ["Si", 0.5444, 0.5838, 0.8787], ["Si", 0.8899, 0.9043, 0.7472], ["O", 0.0377, 0.505, 0.5839], ["N", 0.6215, 0.5222, 0.845], ["O", 0.0616, 0.7108, 0.9752], ["N", 0.3672, 0.0453, 0.9395], ["Si", 0.1072, 0.8232, 0.7699], ["N", 0.3937, 0.2955, 0.9572], ["O", 0.0736, 0.4477, 0.9019], ["O", 0.8039, 0.1275, 0.9524], ["O", 0.4373, 0.2979, 0.7776], ["Si", 0.6093, 0.1459, 0.7129], ["Si", 0.5553, 0.7805, 0.7277], ["O", 0.3993, 0.4201, 0.7077], ["Si", 0.1992, 0.4867, 0.8867], ["Si", 0.0412, 0.0583, 0.7877], ["N", 0.7547, 0.6551, 0.4738], ["O", 0.2388, 0.4003, 0.8525], ["O", 0.2071, 0.6934, 0.5034], ["N", 0.372, 0.3682, 0.4508], ["O", 0.3124, 0.6405, 0.8005], ["O", 0.2147, 0.5113, 0.673], ["O", 0.9239, 0.3224, 0.606], ["O", 0.5748, 0.1057, 0.971], ["O", 0.6532, 0.6909, 0.74], ["O", 0.0988, 0.0946, 0.517], ["O", 0.0166, 0.0792, 0.9351], ["O", 0.5548, 0.2312, 0.6267], ["O", 0.2528, 0.25, 0.5022], ["Si", 0.1188, 0.2306, 0.5178], ["O", 0.1078, 0.3028, 0.5584], ["O", 0.9478, 0.9119, 0.9789], ["Si", 0.7811, 0.7149, 0.6372], ["Si", 0.5615, 0.2302, 0.8743], ["Si", 0.7995, 0.2952, 0.8663], ["N", 0.8087, 0.1954, 0.8248], ["N", 0.9785, 0.2934, 0.958], ["Si", 0.1899, 0.2168, 0.6427], ["Si", 0.3035, 0.9098, 0.946], ["N", 0.455, 0.7927, 0.7624], ["O", 0.2025, 0.1767, 0.9792], ["Si", 0.9595, 0.6405, 0.6622], ["O", 0.5669, 0.9538, 0.8094], ["Si", 0.6041, 0.8695, 0.6061], ["O", 0.1508, 0.1285, 0.6095], ["Si", 0.0702, 0.7272, 0.504], ["Si", 0.4486, 0.2398, 0.6548], ["N", 0.6444, 0.7227, 0.9694], ["Si", 0.5091, 0.8246, 0.8088], ["N", 0.8061, 0.603, 0.8], ["Si", 0.3123, 0.6891, 0.8462], ["O", 0.3444, 0.6245, 0.7237], ["Si", 0.4007, 0.3052, 0.7318], ["N", 0.2249, 0.2062, 0.8972], ["Si", 0.1309, 0.9643, 0.5275], ["O", 0.2016, 0.9935, 0.8706], ["Si", 0.3137, 0.7037, 0.5334], ["O", 0.2657, 0.9534, 0.5205], ["O", 0.0811, 0.1464, 0.7553], ["O", 0.5782, 0.9125, 0.9296], ["O", 0.6447, 0.8617, 0.5594], ["Si", 0.4781, 0.5109, 0.5242], ["Si", 0.1507, 0.9896, 0.613], ["O", 0.8627, 0.9068, 0.4461], ["O", 0.4117, 0.803, 0.8394], ["O", 0.0173, 0.6952, 0.5459], ["Si", 0.6457, 0.1269, 0.6246], ["Si", 0.388, 0.3003, 0.4935], ["O", 0.5389, 0.1049, 0.8928], ["Si", 0.7012, 0.237, 0.7972], ["O", 0.0381, 0.7191, 0.7909], ["N", 0.8297, 0.8023, 0.7751], ["O", 0.6136, 0.075, 0.4491], ["O", 0.7502, 0.2261, 0.4781], ["Si", 0.102, 0.4338, 0.6797], ["O", 0.2087, 0.612, 0.8715], ["Si", 0.0456, 0.371, 0.5932], ["Si", 0.2896, 0.1767, 0.9422], ["Si", 0.4375, 0.7087, 0.6506], ["N", 0.0424, 0.1171, 0.8336], ["O", 0.6255, 0.7516, 0.8118], ["O", 0.2251, 0.7869, 0.7507], ["Si", 0.4246, 0.3955, 0.9188], ["Si", 0.3383, 0.1933, 0.784], ["O", 0.09, 0.4929, 0.974], ["O", 0.7171, 0.4135, 0.5972], ["O", 0.7866, 0.8307, 0.9116], ["N", 0.8478, 0.4155, 0.464], ["Si", 0.7115, 0.5406, 0.578], ["N", 0.7081, 0.846, 0.6422], ["O", 0.5802, 0.1847, 0.8246], ["N", 0.6465, 0.1398, 0.7599], ["O", 0.0005, 0.2693, 0.4944], ["N", 0.0224, 0.8654, 0.731], ["O", 0.8234, 0.3097, 0.5406], ["O", 0.2029, 0.7888, 0.842], ["O", 0.8375, 0.4195, 0.8491], ["O", 0.3085, 0.7615, 0.6497], ["O", 0.4208, 0.572, 0.653], ["Si", 0.6554, 0.7922, 0.9249], ["N", 0.8953, 0.5289, 0.951], ["Si", 0.3857, 0.9164, 0.5017], ["O", 0.2889, 0.9575, 0.6097], ["O", 0.9134, 0.016, 0.7748], ["O", 0.0955, 0.9448, 0.5722], ["Si", 0.7194, 0.7078, 0.7809], ["O", 0.753, 0.1879, 0.604], ["O", 0.8343, 0.5648, 0.5573], ["Si", 0.7071, 0.9346, 0.6837], ["N", 0.0918, 0.3601, 0.7185], ["O", 0.6117, 0.9058, 0.717], ["O", 0.0695, 0.867, 0.5008], ["N", 0.3745, 0.8511, 0.9835], ["Si", 0.5175, 0.0387, 0.9337], ["O", 0.9047, 0.7619, 0.8502], ["O", 0.2718, 0.7594, 0.5738], ["N", 0.5227, 0.5465, 0.4773], ["O", 0.833, 0.6782, 0.6802], ["O", 0.1425, 0.1651, 0.6825], ["Si", 0.6279, 0.1534, 0.4865], ["O", 0.4192, 0.0808, 0.778], ["N", 0.5892, 0.0173, 0.5999], ["O", 0.1721, 0.9436, 0.9623], ["O", 0.3763, 0.5858, 0.5423], ["N", 0.615, 0.5489, 0.5412], ["O", 0.2945, 0.4584, 0.9229], ["Si", 0.142, 0.2317, 0.7247], ["O", 0.5165, 0.7392, 0.686], ["N", 0.914, 0.6833, 0.6167]]}, "structure_after_r2scan": {"lattice_angstrom": [[11.782, 0.0, 0.0], [0.0, 11.782, 0.0], [0.0, 0.0, 34.351]], "sites_fractional": [["Ga", 0.9512, 0.9736, 0.4173], ["In", 0.2509, 0.2762, 0.4139], ["Ga", 0.8727, 0.5593, 0.4587], ["In", 0.2832, 0.7896, 0.4254], ["Ga", 0.4828, 0.9953, 0.4249], ["In", 0.7637, 0.2983, 0.4209], ["Ga", 0.4545, 0.4741, 0.432], ["In", 0.7488, 0.7728, 0.4286], ["As", 0.0837, 0.3866, 0.3889], ["As", 0.3788, 0.1251, 0.3823], ["As", 0.1076, 0.8689, 0.3869], ["As", 0.3746, 0.6218, 0.3871], ["As", 0.5953, 0.3834, 0.3849], ["As", 0.8793, 0.1399, 0.3837], ["As", 0.6, 0.8706, 0.3846], ["As", 0.8734, 0.629, 0.3879], ["Ga", 0.0068, 0.2544, 0.3416], ["In", 0.2432, 0.9957, 0.3423], ["Ga", 0.994, 0.7402, 0.3437], ["In", 0.2362, 0.4918, 0.3444], ["Ga", 0.498, 0.2476, 0.3413], ["In", 0.7435, 0.9976, 0.344], ["Ga", 0.4955, 0.7425, 0.3422], ["In", 0.7472, 0.503, 0.3437], ["As", 0.1151, 0.125, 0.3001], ["As", 0.385, 0.375, 0.3001], ["As", 0.1151, 0.625, 0.3001], ["As", 0.385, 0.875, 0.3001], ["As", 0.6151, 0.125, 0.3001], ["As", 0.885, 0.375, 0.3001], ["As", 0.6151, 0.625, 0.3001], ["As", 0.885, 0.875, 0.3001], ["Ga", 0.0, 0.0, 0.2572], ["In", 0.25, 0.25, 0.2572], ["Ga", 0.0, 0.5, 0.2572], ["In", 0.25, 0.75, 0.2572], ["Ga", 0.5, 0.0, 0.2572], ["In", 0.75, 0.25, 0.2572], ["Ga", 0.5, 0.5, 0.2572], ["In", 0.75, 0.75, 0.2572], ["As", 0.1151, 0.375, 0.2144], ["As", 0.385, 0.125, 0.2144], ["As", 0.1151, 0.875, 0.2144], ["As", 0.385, 0.625, 0.2144], ["As", 0.6151, 0.375, 0.2144], ["As", 0.885, 0.125, 0.2144], ["As", 0.6151, 0.875, 0.2144], ["As", 0.885, 0.625, 0.2144], ["Ga", 0.0, 0.25, 0.1715], ["In", 0.25, 0.0, 0.1715], ["Ga", 0.0, 0.75, 0.1715], ["In", 0.25, 0.5, 0.1715], ["Ga", 0.5, 0.25, 0.1715], ["In", 0.75, 0.0, 0.1715], ["Ga", 0.5, 0.75, 0.1715], ["In", 0.75, 0.5, 0.1715], ["As", 0.1151, 0.125, 0.1286], ["As", 0.385, 0.375, 0.1286], ["As", 0.1151, 0.625, 0.1286], ["As", 0.385, 0.875, 0.1286], ["As", 0.6151, 0.125, 0.1286], ["As", 0.885, 0.375, 0.1286], ["As", 0.6151, 0.625, 0.1286], ["As", 0.885, 0.875, 0.1286], ["Ga", 0.9974, 0.0042, 0.0905], ["In", 0.2546, 0.2461, 0.0888], ["Ga", 0.0017, 0.5008, 0.0861], ["In", 0.2639, 0.7304, 0.0848], ["Ga", 0.5109, 0.9973, 0.0875], ["In", 0.7517, 0.2551, 0.0802], ["Ga", 0.503, 0.49, 0.0799], ["In", 0.7403, 0.7593, 0.0855], ["As", 0.1264, 0.37, 0.0464], ["As", 0.4066, 0.1379, 0.0497], ["As", 0.1301, 0.8865, 0.0564], ["As", 0.3867, 0.6067, 0.0351], ["As", 0.6209, 0.3795, 0.0281], ["As", 0.9043, 0.1245, 0.0443], ["As", 0.616, 0.884, 0.0397], ["As", 0.8839, 0.626, 0.0425], ["Ga", 0.0479, 0.2292, 0.0022], ["In", 0.2866, 0.9891, 0.0171], ["Ga", 0.998, 0.7942, 0.0159], ["In", 0.2614, 0.4492, 0.9915], ["Ga", 0.4942, 0.2306, 0.9923], ["In", 0.7693, 0.003, 1.0], ["Ga", 0.4879, 0.7605, 0.9966], ["In", 0.7073, 0.5528, 0.9783], ["O", 0.6515, 0.0766, 0.5284], ["N", 0.2451, 0.1765, 0.8281], ["Si", 0.5202, 0.0678, 0.7949], ["O", 0.8424, 0.9758, 0.8652], ["Si", 0.311, 0.822, 0.6127], ["Si", 0.9781, 0.4177, 0.9433], ["Si", 0.0406, 0.8334, 0.6881], ["N", 0.3725, 0.9176, 0.4543], ["Si", 0.7105, 0.4737, 0.8265], ["O", 0.9961, 0.6453, 0.4732], ["O", 0.4625, 0.9788, 0.5267], ["Si", 0.9346, 0.6027, 0.578], ["O", 0.9636, 0.4932, 0.6683], ["Si", 0.5784, 0.9818, 0.5512], ["O", 0.2465, 0.815, 0.9112], ["N", 0.6454, 0.279, 0.8913], ["Si", 0.8791, 0.1068, 0.8543], ["Si", 0.1439, 0.8517, 0.8806], ["Si", 0.1472, 0.1095, 0.8601], ["Si", 0.018, 0.9373, 0.9466], ["O", 0.4132, 0.3764, 0.5298], ["O", 0.0866, 0.9279, 0.7962], ["O", 0.4882, 0.2067, 0.4944], ["O", 0.6772, 0.3605, 0.7933], ["Si", 0.3078, 0.6953, 0.7621], ["Si", 0.634, 0.5816, 0.4945], ["Si", 0.2757, 0.2724, 0.8641], ["N", 0.297, 0.2379, 0.6423], ["O", 0.3877, 0.775, 0.5153], ["O", 0.4947, 0.4864, 0.9208], ["N", 0.8764, 0.2049, 0.8911], ["Si", 0.3111, 0.5194, 0.6906], ["Si", 0.9729, 0.5896, 0.9803], ["Si", 0.8716, 0.8507, 0.8839], ["N", 0.0087, 0.8589, 0.9042], ["N", 0.471, 0.2127, 0.7032], ["Si", 0.846, 0.2988, 0.4977], ["Si", 0.8969, 0.1704, 0.9378], ["O", 0.7976, 0.9228, 0.7094], ["N", 0.4111, 0.2993, 0.8785], ["Si", 0.779, 0.2959, 0.5882], ["Si", 0.8832, 0.6988, 0.8087], ["O", 0.3872, 0.6042, 0.8698], ["N", 0.2542, 0.221, 0.7416], ["N", 0.4569, 0.7887, 0.616], ["N", 0.6431, 0.0667, 0.6751], ["N", 0.0624, 0.9154, 0.6527], ["O", 0.0379, 0.6968, 0.682], ["O", 0.5771, 0.6951, 0.8955], ["O", 0.0928, 0.3303, 0.637], ["O", 0.6697, 0.6242, 0.6136], ["Si", 0.5187, 0.5751, 0.8797], ["Si", 0.8635, 0.8929, 0.7502], ["O", 0.0194, 0.4938, 0.5864], ["N", 0.5923, 0.5119, 0.8463], ["O", 0.0436, 0.7036, 0.9749], ["N", 0.3419, 0.0329, 0.943], ["Si", 0.0805, 0.8084, 0.7726], ["N", 0.3719, 0.2869, 0.9578], ["O", 0.0499, 0.4374, 0.9033], ["O", 0.7851, 0.1195, 0.9577], ["O", 0.4113, 0.2887, 0.7787], ["Si", 0.5851, 0.1342, 0.7146], ["Si", 0.5327, 0.7629, 0.7287], ["O", 0.3755, 0.408, 0.7077], ["Si", 0.1742, 0.4769, 0.8876], ["Si", 0.014, 0.0448, 0.7905], ["N", 0.7393, 0.6466, 0.4739], ["O", 0.2131, 0.3902, 0.8536], ["O", 0.189, 0.6788, 0.5084], ["N", 0.3584, 0.3611, 0.4517], ["O", 0.2859, 0.6282, 0.8018], ["O", 0.1847, 0.4933, 0.6765], ["O", 0.904, 0.3091, 0.6061], ["O", 0.5505, 0.099, 0.9698], ["O", 0.6327, 0.6792, 0.743], ["O", 0.0823, 0.0852, 0.5186], ["O", 0.9942, 0.0694, 0.9376], ["O", 0.5292, 0.2189, 0.6285], ["O", 0.2366, 0.2422, 0.5033], ["Si", 0.1027, 0.2213, 0.5195], ["O", 0.0932, 0.2929, 0.5605], ["O", 0.9275, 0.9008, 0.9815], ["Si", 0.7585, 0.7029, 0.6388], ["Si", 0.5334, 0.2155, 0.876], ["Si", 0.7696, 0.2816, 0.8698], ["N", 0.7807, 0.1836, 0.8279], ["N", 0.9595, 0.2849, 0.9602], ["Si", 0.163, 0.2007, 0.6448], ["Si", 0.279, 0.8945, 0.9476], ["N", 0.4302, 0.7768, 0.7628], ["O", 0.1848, 0.1625, 0.9819], ["Si", 0.933, 0.6253, 0.665], ["O", 0.5398, 0.9424, 0.8094], ["Si", 0.5825, 0.8584, 0.6076], ["O", 0.1184, 0.114, 0.6119], ["Si", 0.0539, 0.7162, 0.5071], ["Si", 0.4219, 0.2242, 0.6563], ["N", 0.6259, 0.7131, 0.9704], ["Si", 0.4827, 0.813, 0.8093], ["N", 0.7812, 0.5911, 0.8034], ["Si", 0.2862, 0.6791, 0.8474], ["O", 0.3147, 0.6111, 0.7249], ["Si", 0.3751, 0.2946, 0.7329], ["N", 0.2013, 0.1952, 0.899], ["Si", 0.1138, 0.9543, 0.5291], ["O", 0.1779, 0.9833, 0.8724], ["Si", 0.2972, 0.6944, 0.5371], ["O", 0.2487, 0.9455, 0.5224], ["O", 0.0627, 0.1275, 0.758], ["O", 0.5541, 0.9016, 0.9308], ["O", 0.6217, 0.8499, 0.5608], ["Si", 0.4626, 0.5036, 0.5253], ["Si", 0.1238, 0.9752, 0.6151], ["O", 0.8525, 0.9025, 0.446], ["O", 0.384, 0.7934, 0.8396], ["O", 0.9977, 0.6865, 0.5488], ["Si", 0.6222, 0.1162, 0.6265], ["Si", 0.3731, 0.2925, 0.4943], ["O", 0.5032, 0.0891, 0.8923], ["Si", 0.6754, 0.2257, 0.7995], ["O", 0.0134, 0.7013, 0.7924], ["N", 0.806, 0.7904, 0.7783], ["O", 0.5998, 0.0629, 0.4512], ["O", 0.7345, 0.2155, 0.4789], ["Si", 0.0715, 0.4163, 0.6821], ["O", 0.1826, 0.6026, 0.8728], ["Si", 0.0264, 0.359, 0.5947], ["Si", 0.2681, 0.167, 0.9436], ["Si", 0.4142, 0.6963, 0.6532], ["N", 0.016, 0.1062, 0.8359], ["O", 0.5992, 0.7419, 0.8142], ["O", 0.1992, 0.7765, 0.7528], ["Si", 0.4015, 0.3855, 0.9193], ["Si", 0.3115, 0.1847, 0.7854], ["O", 0.0689, 0.4861, 0.9752], ["O", 0.6977, 0.4033, 0.599], ["O", 0.764, 0.8205, 0.9131], ["N", 0.8302, 0.4072, 0.4665], ["Si", 0.6943, 0.5294, 0.5791], ["N", 0.6872, 0.8343, 0.6432], ["O", 0.5534, 0.1735, 0.8262], ["N", 0.6203, 0.13, 0.7618], ["O", 0.9823, 0.2604, 0.4973], ["N", 0.9961, 0.8535, 0.7337], ["O", 0.7989, 0.298, 0.5419], ["O", 0.1764, 0.7786, 0.8431], ["O", 0.8061, 0.4071, 0.8535], ["O", 0.2881, 0.7566, 0.6544], ["O", 0.3856, 0.5609, 0.6528], ["Si", 0.6325, 0.7824, 0.926], ["N", 0.8742, 0.521, 0.9527], ["Si", 0.3678, 0.9075, 0.5029], ["O", 0.2634, 0.9487, 0.6136], ["O", 0.8858, 0.0071, 0.7765], ["O", 0.0751, 0.9319, 0.5733], ["Si", 0.6949, 0.6963, 0.7845], ["O", 0.7293, 0.1787, 0.6062], ["O", 0.8177, 0.5526, 0.559], ["Si", 0.6823, 0.922, 0.685], ["N", 0.0548, 0.3393, 0.7199], ["O", 0.5818, 0.8893, 0.7159], ["O", 0.0546, 0.8557, 0.5024], ["N", 0.3532, 0.8406, 0.9852], ["Si", 0.4925, 0.0274, 0.9346], ["O", 0.884, 0.7501, 0.8523], ["O", 0.2546, 0.7496, 0.5776], ["N", 0.5058, 0.542, 0.4785], ["O", 0.8059, 0.663, 0.682], ["O", 0.1183, 0.148, 0.6847], ["Si", 0.6125, 0.1428, 0.4882], ["O", 0.3915, 0.0714, 0.7798], ["N", 0.5687, 0.0062, 0.6012], ["O", 0.1483, 0.9297, 0.9633], ["O", 0.364, 0.5783, 0.5455], ["N", 0.6009, 0.538, 0.5416], ["O", 0.2705, 0.4484, 0.9234], ["Si", 0.1153, 0.2156, 0.7267], ["O", 0.5013, 0.7071, 0.6879], ["N", 0.8927, 0.67, 0.6193]]}, "definitions": "The barrier for holes is the channel's valence edge less the insulator's, and that for electrons is the insulator's conduction edge less the channel's. By our own rule, the glass's valence edge passes over one filled level for every 20 anions, which in oxides usually puts it 0.2 to 0.7 eV under the highest, and with nitrogen can put it further. Its conduction edge passes over up to as many empty levels that are spread over fewer than ten atoms.", "run_times": ["r²SCAN and HSE06 on the channel's crystal in our DFT code (8 atoms): 279 s on 16 vCPUs (AMD EPYC).", "melt, quench and vibrations of the glass with PET-MAD, 6 runs (118 atoms): 2,823 to 2,901 s each on 4 vCPUs (AMD EPYC).", "r²SCAN relaxation of the glass in our DFT code, 6 runs (118 atoms): 81 to 374 s each on 16 vCPUs (AMD EPYC, Intel Xeon).", "levels of the glass in our DFT code, once with HSE06 and twice with dielectric-dependent PBE0, 6 runs (118 atoms): 159 to 203 s each on 16 vCPUs (AMD EPYC).", "melt and quench of the insulator on the channel with PET-MAD, 10 runs (268 atoms): 665 to 4,477 s each on 16 vCPUs (AMD EPYC, Intel Xeon).", "r²SCAN relaxation of the stack in our DFT code, 10 runs (268 atoms): 229 to 863 s each on 16 vCPUs (AMD EPYC, Intel Xeon)."]}